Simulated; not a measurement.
{"formula": "Ba3GdRe2O9", "space_group": "P6_3/mmc", "property": "lattice thermal conductivity", "of": {"temperature_K": 300}, "method": {"name": "the phonons' Boltzmann equation with three-phonon, four-phonon and isotope scattering but none by electrons or spins, and wave-like tunnelling between branches, on forces from r²SCAN", "program": "The DFT code, phono3py 4.13 and FourPhonon 1.3, with our own scripts for the force constants", "known_error": "In our test on six metals, against the lattice's part in published calculations that have the electrons' scattering, three came within 15% and three were about 2 to 4 times too high, and four carbides and nitrides that we checked for their high values were 4 to 9 times too high."}, "notes": ["The crystal is taken as perfectly ordered, and any mixing of its elements on one kind of site, as in a solid solution, would usually lower the conductivity, and greatly if their masses differ widely.", "The conductivity is a mean over directions, for the perfect lattice as it is at 0 K, whether or not that survives to this temperature.", "The force constants were fitted to the forces in 44 randomly displaced supercells, without the long-range forces of Born charges, which need a gap.", "The forces are those of the antiferromagnetic state that was calculated, at 0 K. Heat that the spins carry is left out, and so is their scattering of phonons. That scattering would lower the lattice's part, above all where the spins are disordered.", "In r²SCAN the crystal has no gap, or one of under 0.1 eV. Heat that electrons carry, which is most of a good metal's, is left out, and so is their scattering of phonons. In our test, InAs, InSb and black phosphorus, whose calculated gaps are under 0.1 eV, came within 13% of their measured conductivities. Cu, TiC and θ-TaN came within 15% of the lattice's part in published calculations that have that scattering, but W was 4 times as high. Al was about 2 to 3.5 times as high as published even without it. TiN, HfN, TaC and NbC, which were checked for their high values, were 4 to 9 times as high as published lattice parts.", "The strongest bonds set the cubic forces' share, which says little of a loosely held atom.", "The carriers' medians are weighted by the heat that each mode carries, and that of the free path needn't be the product of the other two. These medians follow whichever modes still carry the heat, so more scattering can raise them.", "Branches are counted from the lowest at each wavevector.", "The phonons' mesh has 147 wavevectors, and a listed mode's share of the heat is that of all its equivalent wavevectors together. The modes nearest Γ also stand for the longer waves that the mesh misses, so their shares, and those of the lowest frequencies, depend on the mesh. The four-phonon rates are sampled at random, so the lifetime and share of a mode that is scattered mostly that way can be far off.", "Tunnelling between branches is in the conductivity, and is left out of the shares of the heat and of the medians.", "An element's sites are numbered in the order in which the structure lists them.", "The heat capacity and the diffusivity too are the vibrations' alone.", "The supercells' electrons are smeared by 0.2 eV, which weakens any anomaly that comes from the Fermi surface.", "Wavevectors q are in the reciprocal axes of the conventional cell.", "The values leave out spin–orbit coupling.", "The remaining notes are on the crystal's structure and ground state.", "Without a U, r²SCAN can turn an insulating oxide or halide with moments into a metal.", "The magnetic orders were compared without spin–orbit coupling, which is strong on Re, and can change which is lowest.", "r²SCAN can give a metal moments that are too large, or that the real one lacks, and can choose the wrong order."], "caution": "Some of these results are doubtful; see the notes after them.", "structure": {"cell": {"a": 5.974, "c": 14.462}, "sites": [["Ba", "2b", 0, 0, 0.25], ["Ba", "4f", "1/3", "2/3", 0.1017], ["Gd", "2a", 0, 0, 0], ["Re", "4f", "1/3", "2/3", 0.6652], ["O", "6h", 0.5054, 0.0108, 0.25], ["O", "12k", 0.1767, 0.3534, 0.5915]], "relaxed_in": "r²SCAN", "starting_structure": "a guess, made by putting other elements into another crystal's structure, and relaxing or resizing it with learned potentials"}, "values": {"conductivity_W_per_m_K": 1.5, "conductivity_by_axis_W_per_m_K": {"a": 1.5, "b": 1.5, "c": 1.5}, "isotopically_pure_conductivity_W_per_m_K": 1.5, "conductivity_in_100_nm_grains_W_per_m_K": 1.4, "frequency_below_which_heat_is_carried_in_100_nm_grains_cm-1": {"50%": 56, "90%": 258}, "percent_of_heat_by_the_lowest_three_branches_in_100_nm_grains": 50, "lattice_thermal_diffusivity_mm2_per_s": 0.65, "isochoric_heat_capacity_MJ_per_m3_K": 2.34, "heat_carriers": {"median_free_path_nm": 11, "median_speed_km_per_s": 2.2, "median_lifetime_ps": 4.6, "percent_of_heat_capacity_that_carries_half_the_heat": 1.0}, "frequency_below_which_heat_is_carried_cm-1": {"50%": 49, "90%": 239}, "percent_of_heat_by_frequency_cm-1": {"0 to 50": 50, "50 to 100": 25, "100 to 150": 10, "150 to 200": 3, "200 to 250": 3, "250 to 300": 3, "300 to 350": 2, "over 350": 4}, "percent_of_heat_by_branch": {"1": 17, "2": 18, "3": 20, "4": 3, "5": 7, "6": 0, "7 to 90": 34}, "modes_that_carry_the_most_heat": [{"branch": 3, "at": "q = (1/7, 0, 0)", "equivalent_wavevectors": 6, "frequency_cm-1": 45, "speed_km_per_s": 4.5, "lifetime_ps": 7.7, "percent_of_heat": 9.6}, {"branch": 5, "at": "q = (1/7, 0, 1/3)", "equivalent_wavevectors": 12, "frequency_cm-1": 56, "speed_km_per_s": 3.6, "lifetime_ps": 4.6, "percent_of_heat": 6.0}, {"branch": 3, "at": "q = (0, 0, 1/3)", "equivalent_wavevectors": 2, "frequency_cm-1": 38, "speed_km_per_s": 4.4, "lifetime_ps": 15, "percent_of_heat": 5.6}, {"branch": 2, "at": "q = (1/7, 0, 0)", "equivalent_wavevectors": 6, "frequency_cm-1": 26, "speed_km_per_s": 2.8, "lifetime_ps": 9.2, "percent_of_heat": 4.4}, {"branch": 1, "at": "q = (1/7, 0, 1/3)", "equivalent_wavevectors": 12, "frequency_cm-1": 31, "speed_km_per_s": 2.3, "lifetime_ps": 7.2, "percent_of_heat": 4.1}, {"branch": 1, "at": "q = (1/7, 0, 0)", "equivalent_wavevectors": 6, "frequency_cm-1": 23, "speed_km_per_s": 2.5, "lifetime_ps": 9.9, "percent_of_heat": 3.7}, {"branch": 2, "at": "q = (1/7, 0, 1/3)", "equivalent_wavevectors": 12, "frequency_cm-1": 31, "speed_km_per_s": 2.5, "lifetime_ps": 4.5, "percent_of_heat": 3.0}, {"branch": 2, "at": "q = (1/7, 1/7, 1/3)", "equivalent_wavevectors": 12, "frequency_cm-1": 45, "speed_km_per_s": 2.3, "lifetime_ps": 5.4, "percent_of_heat": 2.3}], "heat_capacity_weighted_anharmonic_linewidth_percent_of_frequency": 4.8, "that_linewidth_without_four_phonon_scattering_percent": 3.0, "cubic_forces_at_classical_thermal_displacements_percent_of_harmonic": 16, "four_phonon_percent_of_heat_carrying_phonons_scattering": 23, "tunnelling_percent_of_conductivity": 24}, "ground_state": {"method": "r²SCAN", "program": "dft", "energy_above_hull_meV_per_atom": 10, "magnetic_order": "antiferromagnetic"}, "notes_on_the_results": {"notes": ["The conductivity would be 30% higher without four-phonon scattering, and unchanged in the relaxation-time approximation.", "Our own correction for the longest sound waves, which phono3py's mesh samples poorly, gives 13% of the conductivity.", "The grains' walls are taken to scatter every phonon. The conductivity in grains includes 0.36 W/(m K) of tunnelling, which was calculated again with the walls' scattering added to the modes' widths.", "Tunnelling isn't calculated again for the mean values without four-phonon scattering and with one isotope of each element, but is held at 0.36 W/(m K).", "By the fitted force constants, the lowest optical mode at Γ is 33 cm⁻¹, moving the atoms mostly perpendicular to c, with 100% of its kinetic energy on O (63% on O2 and 37% on O1); and the lowest mode of the waves that double the cell, at A, is 31 cm⁻¹, moving the atoms mostly perpendicular to c, with 38% of its kinetic energy on Ba (25% on Ba2 and 13% on Ba1), 32% on Re, 16% on Gd and 15% on O (11% on O2). Under 40 cm⁻¹ the fit can be off by tens of cm⁻¹, and can hide a weak instability. A mode can be low because its atoms are heavy, so these shares needn't show which atom is held most loosely. But a separate calculation by frozen waves gave 43 cm⁻¹ for the lowest optical mode at Γ. So at least one of the two calculations is off there, and the conductivity may be too.", "At 300 K its phonons are strongly damped. Heat then also shifts their frequencies, which is left out, and can change the value by a third or more.", "A separate calculation of its harmonic spectrum, by frozen waves, found no imaginary mode at its own wavevectors.", "The remaining notes are on the crystal's structure and ground state.", "The Re ions lie on a symmetry axis and, by a rough count from the net moment, may have their d level partly filled, and no run started from a Jahn–Teller distortion that alternates from ion to ion. So r²SCAN could have missed a gap that needs such a distortion, or an order of the orbitals or charges.", "The ground state's Fermi level lies about 0.2 eV below a gap of about 0.6 eV, with 2 holes between them for every 30 atoms."]}, "run_times": {"this_property": ["Drawing of randomly displaced supercells: 3 s on 4 vCPUs (AMD EPYC).", "r²SCAN single point, 48 runs (spin-polarised): from 60 s (90 atoms, 18 k-points) to 20 min (150 atoms, 36 k-points) on 16 vCPUs, summing to 4.1 h.", "phono3py and FourPhonon, phonon Boltzmann transport with three-phonon scattering and randomly sampled four-phonon processes, after a fit of force constants to given forces (30 atoms, 147 three-phonon q-points): 2.2 min on 16 vCPUs (Intel Xeon).", "Together these used 66 vCPU-hours."]}}